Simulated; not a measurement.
{"formula": "YFe4In", "space_group": "F-43m", "property": "magnetocrystalline anisotropy and orbital moments", "method": {"name": "r²SCAN with spin–orbit coupling, by second variation with a local stand-in for r²SCAN's exchange–correlation kernel in the spins' response", "program": "dft", "known_error": "We haven't tested its orbital moments against measurements."}, "notes": ["Orbital moments are means over a site's atoms, within atomic spheres, in second variation, and positive where parallel to the atom's spin.", "The finest k-mesh has 432 points, with 64 empty bands and a smearing of 0.1 eV.", "The remaining notes are on the crystal's structure and ground state.", "r²SCAN puts the magnetic metals Cr, Fe and Co too low in energy beside many of their compounds, so one that has been made can seem unstable, most of all where that element is among its competing phases.", "r²SCAN can give a metal moments that are too large, or that the real one lacks, and can choose the wrong order."], "structure": {"cell": {"a": 7.255}, "sites": [["Y", "4a", 0, 0, 0], ["Fe", "16e", 0.6251, 0.6251, 0.6251], ["In", "4c", 0.25, 0.25, 0.25]], "relaxed_in": "r²SCAN", "starting_structure": "a calculated one from the Alexandria database"}, "values": {"anisotropy_constant_MJ_per_m3": null, "spin_magnetisation_T": 1.21, "orbital_moments_μB": {"spins along a": {"Y": -0.005, "Fe": 0.043}}}, "ground_state": {"method": "r²SCAN", "program": "dft", "energy_above_hull_meV_per_atom": 180, "magnetic_order": "ferromagnetic"}, "notes_on_the_results": {"notes": ["Spin–orbit coupling is added to the collinear state by second variation. In r²SCAN the spin moments within atomic spheres are Y −0.32, Fe 2.78, In −0.10 μB.", "The crystal and its order are cubic, so to second order in the coupling no direction is favoured. The fourth-order constant that is left isn't calculated. In a metal it is usually some hundredths of a MJ/m³, but can be much more where an atom has a large orbital moment."]}, "run_times": {"this_property": ["r²SCAN single point with force-theorem magnetic anisotropy (6 atoms, 432 k-points, spin-polarised): 84 s on 4 vCPUs (Intel Xeon)."]}}